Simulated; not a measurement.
{"subject": "Diffusion of one Mo adatom on Co(0001) with Mo in a quarter of its top layer", "series": ["Adatoms on Co(0001) with Mo in a quarter of its top layer, in which the adatom changes", "Mo adatoms on Co(0001), with a solute in a quarter of its top layer, in which the solute changes"], "substrate": "The cell has Co₆₀Mo₄ and one adatom, in 10.06 × 10.06 Å at 60°, and is 22.0 Å high. It was cut from the hcp crystal (a = 2.516 Å in RPBE, and r²SCAN+rVV10's c/a of 1.626), with close-packed rows along x, and its lowest 32 atoms are held. The added element's arrangement is a chosen model, p(2×2), and wasn't compared with others, such as mixed, clustered or misfitted ones. In RPBE the slab's moments of over 0.3 μB are of both signs. The clean slab was relaxed in each semilocal method, also from one random shake, which found nothing lower by over 0.02 eV. No other reconstruction was tried, whatever the real face does.", "method": {"RPBE": "Plane-wave PAW in the DFT code, with a cutoff of 420 eV (the middle of a smooth one), 3 × 3 k-points centred on Γ, Gaussian smearing of 0.15 eV extrapolated to zero, and a dipole correction. Spin is collinear, with a free moment. Each site and saddle is converged to 0.03 eV/Å on DFT's own forces, and each saddle's DFT curvature along its path is negative or nearly zero, unless a doubt says otherwise. Forces had an SCF tolerance of 1e-6 eV an atom, which is looser than the default. Each energy had the default, and the program's search for lower electronic states. In a magnetic slab that search keeps the order of the slab's moments.", "r²SCAN+rVV10": "Converged in the same way at its own lattice constant (-2.1%), with a cutoff of 510 eV. Its points began at RPBE's, and it had no search of its own for other sites or paths.", "search": "The learned potential PET-OMat-S v1.0.0, corrected to this case's 15 RPBE points, proposed the structures. From 10 unlike places it found 3 sites and traced 1 path between sites, and 5 exchanges with one surface atom, of which DFT followed the lowest if it came within about 0.6 eV of the hops. Every energy here is DFT's, but which sites a saddle joins, and the stability of each point in other directions, rest on that corrected potential. An exchange that DFT didn't follow can still end far below the adatom's lowest site.", "left_out": "The energies have no zero-point or thermal part, and no spin–orbit coupling. The cell is neutral, and the surface has no defects but those named."}, "known_errors": ["No measurement on a strained, capped, alloyed or partly covered metal was compared. Against 87 measured barriers on flat faces, mostly of metals, r²SCAN+rVV10's median error is 26% (0.08 eV), more often too high than too low, which misses our mark of 20%. Between cases that share an adatom or a substrate and differ by over 0.1 eV, it has the right order in 169 of 186 pairs, with a mean error of 47% of the mean difference. The measurements have errors too, and those of different laboratories sometimes differ severalfold. On the 67 that all three have, the median errors are 25% in r²SCAN+rVV10, 26% in PBEsol and 19% in RPBE.", "Against 26 measured adsorption energies of metal atoms, nearly all on metals, r²SCAN+rVV10's median error is 26% (0.53 eV; always guessing the measured median gives 15%), and it binds too strongly in 21. That misses our mark of 10%.", "A harder search from other starts, begun on another potential, was made for 24 random cases of this sort. It changed none of 31 barriers by over 0.03 eV, and 2 more had a value in only one of the searches. Rearranged structures are only met by chance, and it met one over 0.1 eV below the usual search's lowest in 1 of those cases. In one its lowest site was 1.6 eV (20%) higher.", "In 15 random cases on flat metals, two more layers with a finer k-mesh and more vacuum changed barriers by a mean of 0.01 eV (2% of their mean size) and at most 0.03 eV, and adsorption energies by a mean of 0.04 eV (1% or less of their mean size) and at most 0.14 eV. In 1 case the larger cell gave no barrier. In one more the two cells' lowest sites were unlike structures, 2.8 eV apart.", "In 11 random cases on flat metals, a wider cell changed barriers by a mean of 0.01 eV (3% of their mean size) and at most 0.07 eV, and adsorption energies by a mean of 0.04 eV (1% of their mean size) and at most 0.11 eV. In one more the two cells' lowest sites were unlike structures, 1.1 eV apart."], "meanings": "An adsorption energy is from the clean slab and the free atom, and is negative where the atom binds. A barrier for hopping is the highest saddle on the lowest route that was found from the adatom's lowest site to a copy of it, less that site's energy. A structure counts as rearranged, and not as a site, if an atom of the slab has left its place, or if the adatom lies over 2 Å below where it would touch the slab from above (by covalent radii).", "energies_eV": {"barrier for hopping, in the easiest direction": {"RPBE": 0.468, "r²SCAN+rVV10": 0.221}, "adsorption energy": {"RPBE": -4.197, "r²SCAN+rVV10": -4.002}}, "rates_per_second": {"about": "At 25, 100, 250 and 400 °C, for crossing one copy of that saddle from the site that its barrier counts from, by transition-state theory with no tunnelling or recrossing. Every method takes RPBE's prefactors, which treat the adatom alone, on a held slab, as a quantum harmonic oscillator. The prefactors haven't been checked against measurements, and an error of 0.1 eV in a barrier changes a rate 49-fold at 25 °C and 5.6-fold at 400 °C.", "hopping, in the easiest direction": {"prefactor": "3.5e12, 3.5e12, 3.5e12, 3.5e12 (from vibrations of 3.6, 3.6 and 6.9 THz at the site, and 3.7 and 7.0 THz across the saddle)", "RPBE": "4.3e4, 1.7e6, 1.1e8, 1.1e9", "r²SCAN+rVV10": "6.4e8, 3.6e9, 2.6e10, 7.7e10"}}, "routes_in_RPBE": {"barrier for hopping, in the easiest direction": "Routes of this height span the whole plane. On the corrected potential one of them has 2 moves, of 2.5 and 2.5 Å, and advances by (5.0, 0.0) Å."}, "sites_and_saddles_in_RPBE": {"lowest site": {"place": "an hcp hollow (above an atom of the second layer)", "nearest_neighbours_A": "3 Co at 2.22", "height_over_the_clean_slab's_outermost_atom_A": 1.63, "most_displaced_atom_of_the_slab": "Co, by 0.10 Å", "adatom's_Bader_charge_e": 0.34, "adatom's_Hirshfeld_moment_muB_along_the_top_layer's": -0.51, "change_in_the_work_function_eV": -0.85, "atoms_around_the_adatom_A": "Mo 0.00 0.00 0.00; Co -1.32 -0.76 -1.62; Co 0.00 1.53 -1.62; Co 1.32 -0.76 -1.62; Mo 2.52 1.45 -1.63; Mo 0.00 -2.91 -1.63; Mo -2.52 1.45 -1.63; Co 0.00 0.00 -3.68"}, "saddle of the hop": {"energy_over_the_lowest_site_eV": 0.468, "place": "0.3 Å from a bridge", "nearest_neighbours_A": "1 Co at 2.20, 1 Mo at 2.29", "height_over_the_clean_slab's_outermost_atom_A": 1.74, "most_displaced_atom_of_the_slab": "Mo, by 0.14 Å", "adatom's_Bader_charge_e": 0.24, "adatom's_Hirshfeld_moment_muB_along_the_top_layer's": -0.12, "change_in_the_work_function_eV": -0.72, "adatom's_rough_share_of_the_motion_along_the_path": 0.9, "atoms_around_the_adatom_A": "Mo 0.00 0.00 0.00; Co 0.79 0.86 -1.87; Mo -0.57 -1.51 -1.63; Co -1.77 0.76 -1.67; Co 1.97 -1.39 -1.70; Co -0.54 2.95 -1.77; Co 3.26 0.76 -1.79; Co -3.06 -1.42 -1.77; Co 0.74 -0.70 -3.80; Mo 2.00 2.94 -1.75; Co -0.54 1.49 -3.78; Co 0.74 -3.63 -1.78"}, "other site 1": {"energy_over_the_lowest_site_eV": 0.206, "place": "0.2 Å from an hcp hollow (above an atom of the second layer)", "nearest_neighbours_A": "2 Co at 2.27, 1 Mo at 2.35", "height_over_the_clean_slab's_outermost_atom_A": 1.69, "most_displaced_atom_of_the_slab": "Mo, by 0.14 Å", "adatom's_Bader_charge_e": 0.26, "adatom's_Hirshfeld_moment_muB_along_the_top_layer's": -0.09, "change_in_the_work_function_eV": -0.71, "atoms_around_the_adatom_A": "Mo 0.00 0.00 0.00; Co -0.19 1.43 -1.75; Co 1.15 -0.88 -1.75; Mo -1.51 -0.87 -1.57; Co 2.32 1.34 -1.70; Co -2.70 1.34 -1.71; Co -0.19 -3.01 -1.71; Co -0.20 -0.11 -3.76; Mo 1.06 3.52 -1.69; Mo 3.58 -0.85 -1.69"}}, "clean_surface": {"work_function_eV": {"RPBE": 4.81, "r²SCAN+rVV10": 5.06}, "top_layer's_d_band_centre_from_the_Fermi_level_eV": {"RPBE": {"Co": -1.35, "Mo": -0.69}}, "largest_Hirshfeld_moment_of_an_atom_muB": {"RPBE": 1.79, "r²SCAN+rVV10": 1.87}}, "free_atom": {"moment_muB": {"RPBE": 6.0, "r²SCAN+rVV10": 6.0}}, "run_times": ["r²SCAN+rVV10 relaxation of a bulk metal in the DFT code (2 atoms): 14 s on 8 vCPUs (AMD EPYC).", "r²SCAN+rVV10 relaxation of a clean slab (64 atoms): 303 s on 16 vCPUs (AMD EPYC).", "RPBE relaxation of a bulk metal in the DFT code (2 atoms): 13 s on 8 vCPUs (AMD EPYC).", "RPBE relaxation of a clean slab, 2 runs (64 atoms): 108 to 215 s each on 16 vCPUs (AMD EPYC, Intel Xeon).", "search for sites and paths on the learned potential PET-OMat-S v1.0.0 (65 atoms): 193 s on 8 vCPUs (AMD EPYC).", "RPBE single points that steer the search in the DFT code, 4 runs (65 atoms): 208 to 833 s each on 16 vCPUs (AMD EPYC, AMD EPYC 9755, Intel Xeon, Intel Xeon 6975P-C).", "search for sites and paths on the learned potential PET-OMat-S v1.0.0, corrected to the DFT points so far, 2 runs (65 atoms): 198 to 288 s each on 8 vCPUs (AMD EPYC).", "RPBE points that settle a minimum, and its search for lower states, in the DFT code, 2 runs (65 atoms): 293 to 538 s each on 16 vCPUs (AMD EPYC, AMD EPYC 9755).", "RPBE points that settle a saddle, and its search for lower states, in the DFT code (65 atoms): 478 s on 16 vCPUs (Intel Xeon 6975P-C).", "RPBE single point of a clean slab, with the search for lower states, in the DFT code (64 atoms): 379 s on 16 vCPUs (Intel Xeon Platinum 8488C).", "RPBE states of a free atom in the DFT code (1 atoms): 9 s on 8 vCPUs (AMD EPYC).", "RPBE single points for the adatom's vibrations in the DFT code, 2 runs (65 atoms): 395 to 1,104 s each on 16 vCPUs (Intel Xeon 6975P-C, Intel Xeon Platinum 8259CL).", "r²SCAN+rVV10 single point of a clean slab, with the search for lower states, in the DFT code (64 atoms): 277 s on 16 vCPUs (AMD EPYC 9R45).", "r²SCAN+rVV10 states of a free atom in the DFT code (1 atoms): 32 s on 8 vCPUs (AMD EPYC).", "r²SCAN+rVV10 points that settle a minimum, and its search for lower states, in the DFT code, 2 runs (65 atoms): 553 to 883 s each on 16 vCPUs (AMD EPYC, Intel Xeon).", "r²SCAN+rVV10 points that settle a saddle, and its search for lower states, in the DFT code (65 atoms): 1,235 s on 16 vCPUs (Intel Xeon 6975P-C)."]}